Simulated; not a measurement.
{"formula": "NdMoO4Br", "space_group": "P-1", "property": "point defect", "of": {"defect": "Se on Br's site", "site": ["Br", "2i", 0.2449, 0.0338, 0.4827]}, "method": {"name": "r²SCAN supercell at one k-point, searched from several starting structures in PBEsol, relaxed in VASP, given its energies by single points in our DFT code, corrected for its size, and set against HSE06's band edges", "program": "VASP 6.6.1 for the supercells' structures, with our DFT code for their energies, our DFT code for the band edges and the permittivity, and pydefect 0.10.1 for the correction", "known_error": "Twenty-four acceptors' levels were 0.26 eV from measured ones on average, and mostly too deep; formation energies were 0.5 eV off for Schottky and Frenkel pairs, nearly all in halides, and a like calculation of neutral oxygen vacancies was 0.8 eV off. All those tests but the oxygen vacancies' had VASP's energies for the supercells, and not our DFT code's. The cells weren't relaxed again in our DFT code, which would usually change the energies only slightly. A capture's relaxation and emission peak are more sensitive to that."}, "notes": ["Aligned by the mean electrostatic potential, HSE06's valence-band top lies 0.41 eV below r²SCAN's, and its conduction-band bottom 0.33 eV above r²SCAN's, whose gap is 2.32 eV with the supercell's settings. The 4f electrons of Nd are held in the core, so any band edge, level or trapping that they would bring is left out. Unless it is said below, a deep level stays put while those edges move, so its depth changes by that edge's shift.", "The competing phases have Nd only as trivalent, so a real phase with another valence could raise the defect's least cost.", "The remaining notes are on the crystal's structure and ground state.", "Nd is calculated as trivalent, with its 4f electrons held in the core, so their moment and levels are left out. Its PAW file is pslibrary's, regenerated with an added f projector that was set by agreement with VASP.", "The gap in r²SCAN is usually too narrow, but the 4f levels that are left out, above all Pr's and Tb's, can really lie inside a wide gap, and make the real one narrower still."], "caution": "Some of these results are doubtful; see the notes after them.", "structure": {"cell": {"a": 6.975, "b": 7.435, "c": 11.295, "alpha": 106.49, "beta": 106.85, "gamma": 92.25}, "sites": [["Nd", "2i", 0.1032, 0.3577, 0.2319], ["Nd", "2i", 0.1428, 0.1256, 0.731], ["Mo", "2i", 0.2343, 0.8191, 0.1341], ["Mo", "2i", 0.2745, 0.5895, 0.6314], ["O", "2i", 0.109, 0.021, 0.1794], ["O", "2i", 0.1246, 0.6628, 0.1994], ["O", "2i", 0.1635, 0.7932, 0.6972], ["O", "2i", 0.1761, 0.7326, 0.9652], ["O", "2i", 0.1815, 0.509, 0.4612], ["O", "2i", 0.19, 0.4295, 0.7025], ["O", "2i", 0.4629, 0.3683, 0.3218], ["O", "2i", 0.4957, 0.8685, 0.2066], ["Br", "2i", 0.2449, 0.0338, 0.4827], ["Br", "2i", 0.3056, 0.288, 0.0196]], "relaxed_in": "r²SCAN", "starting_structure": "a calculated one from the Materials Project"}, "values": {"host_band_gap_eV": 3.06, "stable_charges": null, "transition_levels": [{"charges": "+2/+1", "above_valence_band_eV": null, "below_conduction_band_eV": null}, {"charges": "+1/0", "above_valence_band_eV": 1.45, "below_conduction_band_eV": 1.61}, {"charges": "0/-1", "above_valence_band_eV": 1.78, "below_conduction_band_eV": 1.28}], "formation_energy_with_fermi_level_at_valence_band_top_eV": {"+3": null, "+2": -0.03, "+1": 0.24, "0": 1.69, "-1": 3.48}, "formation_energy_with_fermi_level_in_mid_gap_eV": 1.69, "growth_for_these_energies": {"favours_the_defect": "most", "chemical_potentials_from_elements_at_0_K_eV": {"Se": -0.46, "Br": -1.08}, "in_equilibrium_with": ["Br₂ gas at 1000 K and 1 bar", "solid Nd₂Mo₃O₁₂ from the Materials Project", "solid MoSe₂ from the Materials Project", "solid NdOBr from the Materials Project"]}, "unpaired_electrons": {"+2": 1, "+1": 0, "0": 1, "-1": 0}, "capture_of_a_carrier": {"charge_before": -1, "captures": "hole", "zero_phonon_line_eV": 1.78, "relaxation_energy_eV": null, "mean_phonon_energy_meV": null, "huang_rhys_factor": null, "classical_barrier_to_nonradiative_capture_eV": null, "emission_peak_if_radiative_eV": null, "emission_width_at_300_K_eV": null}}, "ground_state": {"method": "r²SCAN", "program": "our DFT code", "energy_above_hull_meV_per_atom": 0, "magnetic_order_without_4f_moments": "none"}, "notes_on_the_results": {"notes": ["Charges from +3 to −1 were calculated, in a supercell of 56 atoms whose images lie 10.0 Å apart. There, at one mean-value k-point, away from Γ, VASP relaxed 18 defect structures with PBEsol, and then, with r²SCAN, the best at each charge that the defect held. A relaxation stops, often at its first step in the second functional, once it is predicted to gain under 4 meV more in the first or 8 meV in the second, and that gain is counted. One that runs out of steps may have up to 50 meV left. The size correction (after Kumagai and Oba) uses a static permittivity of 8.5 to 10.4 by axis. Of two sites it is on the one that is lowest at a charge of −1, by 0.01 eV in PBEsol. Its other charges were started only there, and on another site its levels may differ.", "The formation energies and levels are from single points in our DFT code with r²SCAN, at the same k-point, on the structures that VASP relaxed: the perfect cell's and the defect's at charges of +3, +2, +1, 0 and −1. The elements' energies are our DFT code's too, as the chemical potentials are. The structures, the spins, the orbitals that decide which states count and the relaxation that follows a capture are VASP's. So are r²SCAN's own gap and band edges above, and the energy by which the perfect crystal traps a carrier, which therefore compares only roughly with the energies here. Our DFT code holds the 4f electrons of Nd in the core too, with an f projector that was set by agreement with VASP.", "At a charge of −1, it has 1 Mo at 2.81 Å, 3 Nd at 2.95 to 3.55 Å, 5 O at 3.05 to 3.46 Å and 1 Br at 3.77 Å, where Br had 2 Nd at 2.99 Å, 6 O at 3.25 to 3.55 Å and 2 Br at 3.54 to 3.58 Å (of which 2 O are now 3.92 to 4.16 Å away and 1 Br is now 3.81 Å away), and lies 0.9 Å off the site. At a charge of 0, with one unpaired electron and 68% of the atoms' spin on one Se, it has 2 Nd at 2.95 Å, 2 Br at 3.20 to 3.59 Å and 6 O at 3.36 to 3.52 Å, where Br had 2 Nd at 2.99 Å, 6 O at 3.25 to 3.55 Å and 2 Br at 3.54 to 3.58 Å. At a charge of +1, it has 2 Br at 2.43 to 3.10 Å, 2 Nd at 3.01 to 3.09 Å and 5 O at 3.30 to 3.64 Å, where Br had 2 Nd at 2.99 Å, 6 O at 3.25 to 3.55 Å and 2 Br at 3.54 to 3.58 Å (of which 1 O is now 3.45 Å away), and one Br atom has moved 1.2 Å towards the defect's site. At a charge of +2, with one unpaired electron and 68% of the atoms' spin on one Se, it has 2 Br at 2.38 to 2.82 Å, 1 Nd at 3.07 Å and 5 O at 3.28 to 3.55 Å, where Br had 2 Nd at 2.99 Å, 6 O at 3.25 to 3.55 Å and 2 Br at 3.54 to 3.58 Å (of which 1 Nd is now 3.20 Å away and 1 O is now 3.47 Å away), and lies 0.3 Å off the site, and one Br atom has moved 1.3 Å towards the defect's site.", "At a charge of +3 it or the atoms near it can rearrange, but the best such structure that was found didn't come out stable: it has 4 O at 2.28 to 3.51 Å and 2 Br at 2.45 Å, where Br had 2 Nd at 2.99 Å, 6 O at 3.25 to 3.55 Å and 2 Br at 3.54 to 3.58 Å (of which 2 Nd are now 4.32 to 4.39 Å away and 4 O are now 3.75 to 5.06 Å away), and lies 1.7 Å off the site, and one Br atom has moved 2.8 Å towards the defect's site.", "At a charge of −1 the defect can capture a hole from the valence-band top, which frees 1.78 eV. The energy that the atoms then give to phonons is uncertain, since before they move the captured carrier may lie partly in a band, so it isn't given, and nor is what follows from it. Any error in HSE06's gap passes into these energies. The hole is taken from its band's edge, though by this method it first traps itself in this crystal, by 0.77 eV, which would lower the zero-phonon line by as much.", "At a charge of +1 at least one starting structure didn't settle, or rearranged the whole cell, and is left out.", "Br₂ and O₂ are taken as no richer than at 1000 K and 1 bar, and all else is at 0 K. With the Fermi level near enough to the valence-band top its energy is below zero, so it would form until it had pushed the Fermi level back.", "The size correction reaches 1.6 eV, so the energy at a charge of +3 is less sure. By this method, the last hole at a charge of +2 is bound hardly more deeply, if at all, than one that traps itself in the perfect crystal, which gains 0.77 eV with its self-interaction avoided. So it may belong or pass to the host, and that charge may not be stable. Only the nearest neighbours are listed, so longer bonds may be left out. In such a compound of Mo, HSE06's gap may be too wide as well as too narrow, and the levels' depths err with it. The edges' error also passes into the formation energies of charged states, and of those with a shallow or localised carrier.", "Another form of this crystal is 2 meV per atom lower, so this one may be unstable to a distortion that this supercell can't hold.", "With two or more holes, this defect may have a lower structure than the search found, since the atoms around it can then bond or move in more ways than were tried. So the values that this is likeliest to change aren't given, and the others are for the structures that were found."]}, "run_times": {"this_property": ["Our DFT code, r²SCAN single point (28 atoms, 24 k-points): 8 s on 16 vCPUs (AMD EPYC).", "Our DFT code, HSE06 single point with band energies (28 atoms, 24 k-points, bands at 3 k-points): 5.3 min on 32 vCPUs (Intel Xeon).", "Our DFT code, r²SCAN single point with band energies (28 atoms, 48 k-points, bands at 4 k-points): 14 s on 16 vCPUs (AMD EPYC).", "Our DFT code, r²SCAN DFPT Γ-point phonons, permittivity and Born charges with their ground state (28 atoms, 36 k-points, 144-point k-mesh for the field's response in a reduced basis): 98 min on 16 vCPUs (AMD EPYC).", "pydefect, finite-size charge corrections, 19 runs: 2 to 3 s each on 4 vCPUs, summing to 42 s.", "Our DFT code, r²SCAN single point, 6 runs (56 atoms, 1 k-point): from 6 s to 29 s (charged cell) on 16 vCPUs (Intel Xeon), summing to 1.8 min.", "Its runs, timed or not, include those on the perfect crystal, and any on an element, but not those behind its hull of competing phases."]}}